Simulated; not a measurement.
{"formula": "MgScNb2N4", "space_group": "P2/m", "property": "plasma frequency and Fermi velocity", "method": {"name": "r²SCAN", "program": "The DFT code and BoltzTraP2 26.3.1", "known_error": "In our tests on 28 metals, its plasma frequencies missed the measured ones by 13% in the median and were mostly too high, most of all in the magnets Fe and FeSn, at 1.7 and 2.6 times the measured."}, "notes": ["BoltzTraP2 interpolated the bands from 4631 irreducible k-points. The sums over the Fermi surface are at 300 K, without spin–orbit coupling. The plasma frequency is Drude's, unscreened. All electrons are taken to have one mean free path λ, which isn't calculated. Correlations that make electrons heavier are left out."], "structure": {"cell": {"a": 5.326, "b": 3.085, "c": 5.485, "beta": 108.96}, "sites": [["Mg", "1a", 0, 0, 0], ["Sc", "1e", 0.5, 0.5, 0], ["Nb", "1f", 0, 0.5, 0.5], ["Nb", "1g", 0.5, 0, 0.5], ["N", "2m", 0.2461, 0, 0.7484], ["N", "2n", 0.2499, 0.5, 0.2541]], "relaxed_in": "r²SCAN", "starting_structure": "a calculated one from the Alexandria database"}, "values": {"plasma_frequency_eV": 5.26, "rms_fermi_velocity_1e5_m_per_s": 5.45, "resistivity_times_mean_free_path_1e-16_ohm_m2": 10.5, "lowest_plasma_frequency_eV": 3.5, "highest_plasma_frequency_eV": 5.98, "resistivity_times_mean_free_path_along_best_axis_1e-16_ohm_m2": 8.2, "resistivity_times_mean_free_path_along_worst_axis_1e-16_ohm_m2": 22.2}, "ground_state": {"method": "r²SCAN", "program": "dft", "energy_above_hull_meV_per_atom": 109, "magnetic_order": "none"}, "notes_on_the_results": {"notes": ["The plasma frequency is 5.98 eV along b, 5.93 along a and 3.50 normal to the ab plane, with a root mean square of 5.26. On their own k-mesh, these sums have 0.38 states per eV and atom at the Fermi level.", "The resistivity times λ is 8.20 × 10⁻¹⁶ Ω m² along a, 8.38 along b and 22.2 normal to the ab plane, with a harmonic mean of 10.5."]}, "run_times": {"this_property": ["r²SCAN single point with band energies, 8 runs (8 atoms, 490 k-points): from 5 s (bands at 241 k-points) to 22 s (bands at 2,315 k-points) on 16 vCPUs (AMD EPYC), summing to 85 s.", "BoltzTraP2, band interpolation and Boltzmann transport, 3 runs (8 atoms, 4 bands): from 5 s (241 irreducible k-points) to 14 s (1,743 irreducible k-points) on 4 vCPUs (Intel Xeon), summing to 25 s.", "BoltzTraP2, band interpolation and Boltzmann transport (8 atoms, 4 bands, 4,631 irreducible k-points): 74 s on 32 vCPUs (AMD EPYC).", "Together these used 64 vCPU-minutes."]}}